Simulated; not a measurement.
{"formula": "Na2H4Te2O7", "space_group": "P-1", "property": "orbital make-up of the electronic states", "method": {"name": "r²SCAN, with Löwdin's projections of the states", "program": "our DFT code", "known_error": "In our tests on 61 crystals, our DFT code and VASP agreed within 0.05 eV on a centre and 1 point on a share nine times in ten, but another choice of orbitals often changes a share by 10 to 60% of itself, and typically moves a centre by 0.1 eV, or by 0.3 for an early metal's d and 0.7 for a metal's p."}, "notes": ["Our DFT code projects the states on free atoms' orbitals, made orthogonal by Löwdin's method, and our own script averages over energy, so counts and shares are approximate.", "A shell's centre is the mean energy of the middle 80% of its filled states, over all its element's atoms, and its marks are the means around their 10% and 90% points. Its count includes its share of the bonds, so a formally empty shell has one too.", "What a shell has below the lowest energy that is counted, as in the 2s bands of N, O and F, is left out, so its count can be short.", "Energies are from the valence-band top, and states are counted down to −12 eV, or −17 for Te 5s. A shell may have gaps between its marks, so its centre is a mean and needn't be a level. Weight in a distant band can pull a mark far out, and the centre too.", "The shares of the highest filled and the lowest empty state are means over any states that are degenerate with them. Those within 0.3 eV can differ, since a flatter band nearby can outweigh that state.", "The rest of the states lies in shells that aren't named, such as most elements' outer s, or in no orbital, as between the atoms. Most metals' empty p shells aren't projected on, so their neighbours' counts and shares take in part of that weight.", "These states are calculated without spin–orbit coupling, which would split Te 5p.", "The remaining notes are on the crystal's structure and ground state.", "The gap in r²SCAN is typically 20 to 30% too narrow, by our tests."], "values": {"filled_shells": {"H 1s": {"electrons_per_atom": 0.4, "centre_eV": -6.78, "lower_mark_eV": -7.5, "upper_mark_eV": -3.8}, "Te 5s": {"electrons_per_atom": 1.3, "centre_eV": -8.02, "lower_mark_eV": -10.6, "upper_mark_eV": -0.8}, "Te 5p": {"electrons_per_atom": 2.0, "centre_eV": -3.82, "lower_mark_eV": -6.2, "upper_mark_eV": -0.9}, "O 2p": {"electrons_per_atom": 5.0, "centre_eV": -2.6, "lower_mark_eV": -6.5, "upper_mark_eV": -0.7}}, "shares_within_0.3_eV_of_the_valence_band_top_percent": {"O 2p": 71, "Te 5p": 14, "Te 5s": 11, "H 1s": 1, "the rest": 3}, "shares_within_0.3_eV_of_the_conduction_band_bottom_percent": {"Te 5p": 55, "O 2p": 21, "H 1s": 2, "Te 5s": 1, "the rest": 21}, "shares_of_the_highest_filled_state_percent": {"O 2p": 71, "Te 5p": 14, "Te 5s": 12, "H 1s": 1, "the rest": 3}, "shares_of_the_lowest_empty_state_percent": {"Te 5p": 53, "O 2p": 23, "H 1s": 2, "Te 5s": 1, "the rest": 22}}, "structure": {"cell": {"a": 5.6, "b": 6.142, "c": 11.624, "alpha": 93.19, "beta": 92.28, "gamma": 102.51}, "sites": [["Na", "2i", 0.1022, 0.2777, 0.0498], ["Na", "2i", 0.395, 0.7184, 0.4332], ["H", "2i", 0.0896, 0.3932, 0.8089], ["H", "2i", 0.226, 0.4679, 0.6392], ["H", "2i", 0.3025, 0.5856, 0.8629], ["H", "2i", 0.4483, 0.6578, 0.687], ["Te", "2i", 0.0455, 0.9884, 0.637], ["Te", "2i", 0.4552, 0.9343, 0.1375], ["O", "2i", 0.0338, 0.7405, 0.3232], ["O", "2i", 0.1497, 0.484, 0.8814], ["O", "2i", 0.2293, 0.0513, 0.5025], ["O", "2i", 0.2656, 0.9977, 0.9489], ["O", "2i", 0.3686, 0.5762, 0.6153], ["O", "2i", 0.3804, 0.1053, 0.7181], ["O", "2i", 0.4176, 0.2218, 0.1773]], "relaxed_in": "r²SCAN", "starting_structure": "a measured one from the Crystallography Open Database"}, "ground_state": {"method": "r²SCAN", "program": "our DFT code", "energy_above_hull_meV_per_atom": 0, "magnetic_order": "none"}, "run_times": {"this_property": ["Our DFT code, r²SCAN single point with density of states (30 atoms, 75 k-points, 500-point k-mesh for the density of states): 3.1 min on 16 vCPUs (Intel Xeon)."]}}